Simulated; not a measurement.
{"formula": "V2Ni3Rh3", "space_group": "Pmmm", "property": "magnetocrystalline anisotropy and orbital moments", "method": {"name": "r²SCAN with spin–orbit coupling, in the projected form, by second variation, summed by tetrahedra", "program": "dft", "known_error": "On 20 ferromagnetic metals in our tests, given their measured structures and orders, it had the measured easy direction for 16 and the anisotropy constant within a factor of two for 10, but another order can reverse its sign. r²SCAN has no unique form for spins that can tilt. On 60 random magnets with small cells, in the DFT code but with smearing, older PAW data and coarser k-meshes, the spin–orbit part in its multicollinear form, which we trust less, differed from the projected form's by a median of 21%, and had the other sign for 6. In the projected form, second variation came within 10% of self-consistent runs for 56 of the 58 of those that had both."}, "notes": ["The anisotropy is for 0 K, and includes the dipolar energy. We haven't tested the orbital moments against measurements."], "caution": "The crystal's structure or ground state is in some doubt; see the notes after the results.", "values": {"anisotropy_constant_MJ_per_m3": 0.07, "anisotropy_energy_meV_per_magnetic_atom": 0.0086, "easy_axis": "b", "hard_axis": "a", "direction_is_clear_of_the_k_point_error": true, "spin_magnetisation_T": 0.07, "orbital_moments_μB": {"spins along b": {"V": -0.015, "Ni1": 0.024, "Ni2": 0.027, "Rh1": 0.019, "Rh2": 0.023, "Rh3": 0.022}, "spins along c": {"V": -0.008, "Ni1": 0.023, "Ni2": 0.026, "Rh1": 0.02, "Rh2": 0.017, "Rh3": 0.02}}}, "structure": {"cell": {"a": 3.688, "b": 3.758, "c": 7.096}, "sites": [["V", "2q", 0, 0, 0.2477], ["Ni", "1e", 0, 0.5, 0], ["Ni", "2t", 0.5, 0.5, 0.2462], ["Rh", "1b", 0.5, 0, 0], ["Rh", "1d", 0.5, 0, 0.5], ["Rh", "1g", 0, 0.5, 0.5]], "relaxed_in": "r²SCAN", "starting_structure": "a calculated one from the Alexandria database"}, "ground_state": {"method": "r²SCAN", "program": "dft", "energy_above_hull_meV_per_atom": 19, "magnetic_order": "ferrimagnetic"}, "notes_on_the_results": {"notes": ["In the calculated order, spins are parallel out to 2.54 Å, and opposed in all of the Ni1–V pairs at 2.57 Å and in all of the Ni2–V pairs at 2.63 Å. An element's sites are numbered as they come in the structure. The real crystal's pattern can be another.", "Spin–orbit coupling is added to the collinear state by second variation. In r²SCAN the spin moments within atomic spheres are V −0.63, Ni1 0.37, Ni2 0.45, Rh1 0.27, Rh2 0.29, Rh3 0.29 μB. The magnetic atoms are taken to be those of V, Ni1 and Ni2.", "The easiest direction is b. Spins along c cost 0.0086 meV per magnetic atom more, and along a, the hardest, 0.0195. The barrier between the first two is K = 0.070 MJ/m³, to within about 0.022 from the k-points and how they are summed.", "In meV per magnetic atom, the energy along c less that along b is made of +0.0045 from spin–orbit coupling in second variation with smearing, +0.0052 from removing the smearing and −0.0011 from the dipolar fields between the atoms (without a sample's shape). Half the change in each element's spin–orbit energy is V +0.0089, Ni +0.0016, Rh −0.0065. That splits what two elements cause together equally between them, and would add up to the first part if second order were exact. The shares leave out what removing the smearing adds, so they are at best a rough guide to which element causes the anisotropy.", "Orbital moments are means over a site's atoms, projected on orthogonalised (Löwdin) atomic orbitals, in second variation, and positive where parallel to the atom's spin.", "The anisotropy field 2|K|/M would be 2.56 T and the hardness 4.32, but no field, magnetic hardness or energy product is given as a value where μ₀M is under 0.2 T.", "The dipolar part is summed over the spin density of the run without spin–orbit coupling. It leaves out each atom's field on itself, taking an atom to be all the points that lie nearest to it.", "In its projected form, r²SCAN sees the spin density only along the direction that is being tested, so a tilt of the spins away from that direction has no exchange field.", "The finest k-mesh has 3,456 points. The directions' energies are summed on it by tetrahedra, which have no smearing but converge more slowly with the k-mesh. The density, the spin and orbital moments and the elements' shares have a Gaussian smearing of 0.1 eV. The PAW data and the cutoff, of 528 eV, are the defaults of the DFT code.", "The remaining notes are on the crystal's structure and ground state.", "DFT often gives a metal weak moments that the real one lacks, so this one's may not be real."]}, "run_times": {"this_property": ["r²SCAN single point (8 atoms, 432 k-points, spin-polarised): 40 s on 4 vCPUs (Intel Xeon).", "NumPy and SciPy, dipolar sum over the spin density: 4 s on 4 vCPUs (Intel Xeon).", "r²SCAN single point with force-theorem magnetic anisotropy, continued from the converged state (8 atoms, 432 k-points, 3,456-point k-mesh for the non-self-consistent bands, spin-polarised): 6.6 min on 4 vCPUs (Intel Xeon).", "Together these used 29 vCPU-minutes."]}}